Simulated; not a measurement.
{"formula": "CsGd2CuTeS3", "space_group": "Cmcm", "property": "relaxed structure and formation energy", "method": {"name": "r²SCAN+rVV10", "program": "dft"}, "notes": ["A learned potential took the relaxation's first steps, and DFT finished it. No distortion of lower symmetry was looked for, except any that an order of spins or orbitals brings, so the crystal may be unstable against one.", "The values with spin–orbit coupling rest on a further run, with no atom moved and the spins started along c. All the others leave it out.", "The hull is built from a list of measured and predicted phases of these elements, in the same method. Most of those were relaxed by a learned potential and then loosely by DFT, which in a few left the potential's cell as it was.", "In our tests the cohesive energies of 22 transition metals missed by 0.4 eV per atom on average, and a compound carries its elements' errors in proportion.", "A label such as S1 counts that element's sites, in the structure's order.", "Our list of phases has no other structure of this formula, so none was compared.", "The gap in r²SCAN+rVV10 is typically 20 to 30% too narrow, by our tests.", "r²SCAN+rVV10 can choose the wrong magnetic order, or give one to a crystal that really has none."], "structure": {"cell": {"a": 4.146, "b": 14.651, "c": 14.036}, "sites": [["Cs", "4c", 0, 0.0972, 0.25], ["Gd", "8f", 0, 0.352, 0.0664], ["Cu", "4c", 0, 0.8249, 0.25], ["Te", "4a", 0, 0, 0], ["S", "4c", 0, 0.4064, 0.25], ["S", "8f", 0, 0.2616, 0.6094]], "relaxed_in": "r²SCAN+rVV10", "before_relaxation": {"source": "a calculated one from the Open Quantum Materials Database", "space_group": "Cmcm", "cell": {"a": 4.171, "b": 14.79, "c": 14.12}, "sites": [["Cs", "4c", 0, 0.0972, 0.25], ["Gd", "8f", 0, 0.3517, 0.0672], ["Cu", "4c", 0, 0.827, 0.25], ["Te", "4a", 0, 0, 0], ["S", "4c", 0, 0.4078, 0.25], ["S", "8f", 0, 0.2603, 0.6086]]}}, "values": {"formation_energy_eV_per_atom": -1.789, "energy_above_hull_meV_per_atom": 0, "cohesive_energy_eV_per_atom": 4.94, "band_gap_eV": 1.5, "gap_is_direct": false, "least_direct_gap_eV": 1.53, "density_g_per_cm3": 5.72, "volume_Å3_per_atom": 26.64, "magnetic_order": "antiferromagnetic", "kind_of_order_is_decided_in_this_method": true, "net_moment_μB_per_formula_unit": 0.0, "formation_energy_with_spin_orbit_eV_per_atom": -1.787, "band_gap_with_spin_orbit_eV": 1.48, "dimensions_of_bonding": 3, "is_polar": false, "nearest_neighbours_Å": {"Cu–S": 2.34, "Gd–S": 2.7, "Gd–Te": 3.14, "Cs–S": 3.48}, "neighbours": {"Cs": "6 S (2 at 3.48 and 4 at 3.53 Å) and 2 Te at 3.79 Å", "Gd": "4 S (1 at 2.70, 2 at 2.73 and 1 at 2.80 Å), 2 Te at 3.14 Å and 2 Cu at 3.33 Å [GdS₄Te₂ octahedron, angles 83 to 99°]", "Cu": "4 S (2 at 2.34 and 2 at 2.39 Å) and 4 Gd at 3.33 Å [CuS₄ tetrahedron, angles 106 to 120°]", "Te": "4 Gd at 3.14 Å and 2 Cs at 3.79 Å", "S1": "2 Cu at 2.39 Å (120° apart), 2 Gd at 2.70 Å and 2 Cs at 3.48 Å", "S2": "1 Cu at 2.34 Å, 3 Gd (2 at 2.73 and 1 at 2.80 Å) and 2 Cs at 3.53 Å"}, "shortest_distances_of_other_pairs_Å": {"Cs–Cu": 3.93}, "lowest_mixture_of_other_formulas": [{"formula": "CsGd2CuS4", "space_group": "Cmcm", "share_of_atoms": 0.5, "formation_energy_eV_per_atom": -1.901, "structure_is_from": "OQMD"}, {"formula": "Gd2S3", "space_group": "Pnma", "share_of_atoms": 0.208, "formation_energy_eV_per_atom": -2.392, "structure_is_from": "the Materials Project"}, {"formula": "CsGdTe2", "space_group": "P6_3/mmc", "share_of_atoms": 0.167, "formation_energy_eV_per_atom": -1.647, "structure_is_by_analogy": true}, {"formula": "CsCu2Te2", "space_group": "I4/mmm", "share_of_atoms": 0.104, "formation_energy_eV_per_atom": -0.524, "structure_is_from": "OQMD"}, {"formula": "Cu", "share_of_atoms": 0.021}], "energy_above_that_mixture_meV_per_atom": -10}, "notes_on_the_results": {"notes": ["Through its 2 Te and 4 S, Gd shares edges with 5 Gd and 2 Cu, and corners with 3 Gd (Gd–S/Te–Gd 146 to 180°) and 1 Cu. Through its 4 S, Cu shares edges with 4 Gd, and corners with 2 Gd and 2 Cu (Cu–S–Cu 120°). That count leaves out Cs.", "The formation energy is relative to bcc Cs, ferromagnetic hcp Gd, fcc Cu, trigonal Te and orthorhombic S₈.", "The band gap is indirect, from a point near k = (0, 1, 0.39) to the zone-boundary point k = (0, 1, 0). At their nearest, the two edges' k-points lie 0.17 Å⁻¹ apart. The least direct gap lies at the zone-boundary point k = (0, 1, 0). Here k is in the reciprocal axes of the conventional cell."], "on_the_method": {"known_error": "On compounds with a large volume per atom in our tests, it missed measured formation enthalpies by 0.06 eV per atom and volumes by 1.7% on average. Its competing phases and elements may have used any of our builds. Put on one zero, their energies agreed within 0.13 meV per atom in nine of ten, but about one magnetic run in fifty ended in another state."}}, "run_times": {"relaxation_and_ground_state": ["The learned potential PET-OMat, first guess at the structure, which DFT may not use (16 atoms): 15 s on 4 vCPUs (AMD EPYC).", "r²SCAN+rVV10 single point, 7 runs (16 atoms, spin-polarised): from 34 s (20 k-points, light settings) to 62 s (24 k-points) on 4 vCPUs (Intel Xeon), summing to 5.3 min.", "r²SCAN+rVV10 single point, 11 runs (spin-polarised): from 12 s (32 atoms, 10 k-points, light settings) to 63 s (16 atoms, 96 k-points) on 16 vCPUs, summing to 4.8 min.", "r²SCAN+rVV10 relaxation (16 atoms, 24 k-points, spin-polarised, 5 steps): 22 s on 16 vCPUs (Intel Xeon).", "r²SCAN+rVV10 single point with band energies, 4 runs (16 atoms, spin-polarised): from 17 s (20 k-points, bands at 12 k-points) to 71 s (96 k-points, bands at 60 k-points) on 16 vCPUs (Intel Xeon), summing to 3.3 min.", "r²SCAN+rVV10+SOC single point with band energies (16 atoms, 20 k-points, bands at 12 k-points): 91 s on 16 vCPUs (Intel Xeon).", "Together these used 3.0 vCPU-hours."]}}